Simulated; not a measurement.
{"formula": "ZnIn2Se4", "space_group": "I-4", "property": "orbital make-up of the electronic states", "method": {"name": "r²SCAN+rVV10, with Löwdin's projections of the states", "program": "our DFT code", "known_error": "In our tests on 61 crystals, our DFT code and VASP agreed within 0.05 eV on a centre and 1 point on a share nine times in ten, but another choice of orbitals often changes a share by 10 to 60% of itself, and typically moves a centre by 0.1 eV, or by 0.3 for an early metal's d and 0.7 for a metal's p."}, "notes": ["Our DFT code projects the states on free atoms' orbitals, made orthogonal by Löwdin's method, and our own script averages over energy, so counts and shares are approximate.", "A shell's centre is the mean energy of the middle 80% of its filled states, over all its element's atoms, and its marks are the means around their 10% and 90% points. Its count includes its share of the bonds, so a formally empty shell has one too.", "In our tests against measurement (in arXiv:1505.05245 and arXiv:2007.11150), r²SCAN put the d states of Zn and Cd 1.6 to 3.2 eV too high.", "Energies are from the valence-band top, and states are counted down to −17 eV. A shell may have gaps between its marks, so its centre is a mean and needn't be a level. Weight in a distant band can pull a mark far out, and the centre too.", "The shares of the highest filled and the lowest empty state are means over any states that are degenerate with them. Those within 0.3 eV can differ, since a flatter band nearby can outweigh that state.", "The rest of the states lies in shells that aren't named, such as most elements' outer s, or in no orbital, as between the atoms. Most metals' empty p shells aren't projected on, so their neighbours' counts and shares take in part of that weight.", "These states are calculated without spin–orbit coupling, which would split In 5p and Se 4p.", "The remaining notes are on the crystal's structure and ground state.", "The gap in r²SCAN+rVV10 is typically 20 to 30% too narrow, by our tests."], "values": {"filled_shells": {"Zn 3d": {"electrons_per_atom": 10.0, "centre_eV": -6.31, "lower_mark_eV": -6.4, "upper_mark_eV": -5.9}, "In 5s": {"electrons_per_atom": 1.0, "centre_eV": -5.88, "lower_mark_eV": -12.5, "upper_mark_eV": -3.5}, "In 5p": {"electrons_per_atom": 1.6, "centre_eV": null, "lower_mark_eV": null, "upper_mark_eV": -1.3}, "Se 4p": {"electrons_per_atom": 4.7, "centre_eV": -2.2, "lower_mark_eV": -5.0, "upper_mark_eV": -0.6}}, "shares_within_0.3_eV_of_the_valence_band_top_percent": {"Se 4p": 92, "In 5p": 2, "Zn 3d": 2, "the rest": 3}, "shares_within_0.3_eV_of_the_conduction_band_bottom_percent": {"In 5s": 35, "Se 4p": 35, "In 5p": 1, "the rest": 29}, "shares_of_the_highest_filled_state_percent": {"Se 4p": 94, "Zn 3d": 2, "In 5p": 1, "the rest": 3}, "shares_of_the_lowest_empty_state_percent": {"In 5s": 37, "Se 4p": 30, "the rest": 33}}, "structure": {"cell": {"a": 5.705, "c": 11.526}, "sites": [["Zn", "2a", 0, 0, 0], ["In", "2b", 0, 0, 0.5], ["In", "2c", 0, 0.5, 0.25], ["Se", "8g", 0.2154, 0.2634, 0.8685]], "relaxed_in": "r²SCAN+rVV10", "starting_structure": "a measured one from the Crystallography Open Database"}, "ground_state": {"method": "r²SCAN+rVV10", "program": "our DFT code", "energy_above_hull_meV_per_atom": 0, "magnetic_order": "none"}, "notes_on_the_results": {"notes": ["Part of In 5p lies far down, among the s bands, which pull its lower mark down to −12.5 eV, and can pull its centre too, which comes out at −5.10 eV, so neither is given as a value."]}, "run_times": {"this_property": ["Our DFT code, r²SCAN+rVV10 single point with density of states (7 atoms, 5×5×5 k-mesh, 11×11×11 k-mesh for the density of states): 32 s on 16 vCPUs (Intel Xeon)."]}}